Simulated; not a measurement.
{"formula": "SrCu3Al2", "space_group": "Cmcm", "property": "plasma frequency and Fermi velocity", "method": {"name": "r²SCAN", "program": "The DFT code and BoltzTraP2 26.3.1", "known_error": "In our tests on 28 metals, its plasma frequencies missed the measured ones by 13% in the median and were mostly too high, most of all in the magnets Fe and FeSn, at 1.7 and 2.6 times the measured."}, "notes": ["BoltzTraP2 interpolated the bands from 1110 irreducible k-points. The sums over the Fermi surface are at 300 K, without spin–orbit coupling. The plasma frequency is Drude's, unscreened. All electrons are taken to have one mean free path λ, which isn't calculated. Correlations that make electrons heavier are left out."], "structure": {"cell": {"a": 10.137, "b": 8.082, "c": 5.237}, "sites": [["Sr", "4c", 0, 0.1804, 0.25], ["Cu", "4c", 0, 0.5765, 0.25], ["Cu", "8g", 0.1954, 0.7696, 0.25], ["Al", "8e", 0.2952, 0, 0]], "relaxed_in": "r²SCAN", "starting_structure": "a calculated one from the Alexandria database"}, "values": {"plasma_frequency_eV": 3.77, "rms_fermi_velocity_1e5_m_per_s": 4.85, "resistivity_times_mean_free_path_1e-16_ohm_m2": 18.5, "lowest_plasma_frequency_eV": 3.42, "highest_plasma_frequency_eV": 4.05, "resistivity_times_mean_free_path_along_best_axis_1e-16_ohm_m2": 16.2, "resistivity_times_mean_free_path_along_worst_axis_1e-16_ohm_m2": 21.1}, "ground_state": {"method": "r²SCAN", "program": "dft", "energy_above_hull_meV_per_atom": 29, "magnetic_order": "none"}, "notes_on_the_results": {"notes": ["The plasma frequency is 4.05 eV along c, 3.81 along b and 3.42 along a, with a root mean square of 3.77. On their own k-mesh, these sums have 0.41 states per eV and atom at the Fermi level.", "The resistivity times λ is 16.2 × 10⁻¹⁶ Ω m² along c, 18.8 along b and 21.1 along a, with a harmonic mean of 18.5."]}, "run_times": {"this_property": ["r²SCAN single point with band energies, 8 runs (12 atoms, 200 k-points): from 11 s (bands at 173 k-points) to 20 s (bands at 555 k-points) on 16 vCPUs (AMD EPYC), summing to 2.1 min.", "BoltzTraP2, band interpolation and Boltzmann transport, 4 runs (12 atoms, 6 bands): from 6 s (75 irreducible k-points) to 11 s (1,110 irreducible k-points) on 4 vCPUs (AMD EPYC), summing to 29 s.", "Together these used 36 vCPU-minutes."]}}